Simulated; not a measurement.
{"formula": "Tm", "space_group": "P6_3/mmc", "property": "the elastic constants, and the bulk, shear and Young's moduli", "method": {"name": "small strains, starting from the crystal as relaxed in rVV10", "program": "VASP 6.6.1", "run_in": "rVV10", "as_run": ["VASP strained the relaxed crystal, in rVV10."], "in_general": "The cell is strained slightly along each independent direction, its atoms are relaxed, and the elastic constants are read from the stresses, in the ground state's own method and magnetic order. The moduli are Hill's means for a dense polycrystal at 0 K. They say how a perfect crystal gives at first, and nothing of when it yields or breaks. Our DFT code, VASP or ABINIT gives the forces and stresses, and our own scripts fit the constants to them. Outside our DFT code they also relax the atoms, and they correct VASP's stress for its cutoff.", "caveats": ["Our PAW files hold the 4f electrons of Tm in the core, as those of a trivalent ion, so its 4f moments and levels are left out unless a method treats that shell by name."]}, "notes": ["VASP strained the relaxed crystal, in rVV10."], "structure": {"cell": {"a": 3.557, "c": 5.536}, "sites": [["Tm", "2c", "1/3", "2/3", 0.25]], "relaxed_in": "rVV10", "starting_structure": "a measured one from the Crystallography Open Database"}, "values": {"bulk_modulus_in_GPa": 48, "shear_modulus_in_GPa": 31, "Young's_modulus_in_GPa": 76}, "notes_on_the_results": {"notes": ["Elastic constants in GPa (atoms relaxed under strains of about 2%, x along a and y in the plane of a and b): C₁₁ = 90.0, C₁₂ = 29.5, C₁₃ = 25.0, C₃₃ = 94.6, C₄₄ = 29.8.", "A polycrystal, by Hill's mean: bulk modulus 48.2 GPa, shear modulus 30.9 GPa, Young's modulus 76.4 GPa, Poisson's ratio 0.24."]}, "run_times": {"this_calculation": ["The learned potential PET-OMat, finite-difference Hessian to precondition DFT's relaxation, 4 runs (2 atoms): 1 to 13 s each on 4 vCPUs (AMD EPYC), summing to 28 s.", "VASP, rVV10 relaxation in a fixed cell for the elastic constants, 4 runs (2 atoms, 7,935 k-points): from 56 s (1 step) to 6.7 min (3 steps) on 16 vCPUs, summing to 13 min.", "Together these used 3.5 vCPU-hours."]}}